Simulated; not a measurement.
{"series": "A free film of tetragonal (P4₂/nmc) HfO2 with (110) faces, 8 layers of cations thick, at its crystal's own lattice, with both faces ended alike", "what_changes": "the ending", "about": "These values are gathered from the members' own records, and the series may have further members that aren't given here. A pair of members is compared in the methods that have both. The methods disagree on it if two put it in opposite orders, each by more than any stated margin, and it's otherwise too close to tell if one is within that margin. Signs are counted likewise. A percentage is null where the mean size is within the margin. Agreement between methods doesn't show that they're right.", "quantities": [{"quantity": "the film's gap, in eV", "methods_and_checks": [{"for": ["bare"], "about": "Single points, in VASP unless another code is named, on r²SCAN+rVV10 structures that the learned potential PET-MAD searched, at 0 K with static nuclei. One-shot HSE06 is HSE06's energy and levels on r²SCAN+rVV10's orbitals, without self-consistency. The crystals' ionisation energies in HSE06, one-shot or self-consistent, against 9 from photoemission on oxides and GaN: 7% off on average (our mark is 10%), and 3 are too large in size; the changes between them are 71% off (mark 50%), and 24 of 27 go the right way. This missed our marks. A search with twice the effort, from another seed, found a lower form, by over 0.02 J/m², in 0 of 40 bare films that keep their phase. The largest gain was 0.00 J/m², or 0% of their mean surface energy. The records give the forms so found, but a film with no such start may have missed as much. One-shot gaps are wider than self-consistent ones by 10% in TiO2, 32% in CeO2, and within 5% of them in our other compounds that had both."}, {"for": ["2 × (H2O taken up) on each face"], "about": "Single points, in VASP unless another code is named, on r²SCAN+rVV10 structures that the learned potential PET-MAD searched, at 0 K with static nuclei. One-shot HSE06 is HSE06's energy and levels on r²SCAN+rVV10's orbitals, without self-consistency. The crystals' ionisation energies in HSE06, one-shot or self-consistent, against 9 from photoemission on oxides and GaN: 7% off on average (our mark is 10%), and 3 are too large in size; the changes between them are 71% off (mark 50%), and 24 of 27 go the right way. This missed our marks. A search with twice the effort, from another seed, found a lower form, by over 0.02 J/m², in 3 of 34 films with an ending or moved ions that keep their phase. The largest gain was 0.09 J/m², or 8% of their mean surface energy. The records give the forms so found, but a film with no such start may have missed as much. With hydrogen on the faces, the levels depend on which of several nearly tied arrangements is lowest. In 33 of our first 94 watered films with several forms, those within 0.1 eV of each other differed by over 0.5 eV in the vacuum's step, and by up to 1.9 eV, or 30% of an ionisation energy. One-shot gaps are wider than self-consistent ones by 10% in TiO2, 32% in CeO2, and within 5% of them in our other compounds that had both."}, {"for": ["2 × (O replaced by 2 F) on each face"], "about": "Single points, in VASP unless another code is named, on r²SCAN+rVV10 structures that the learned potential PET-MAD searched, at 0 K with static nuclei. One-shot HSE06 is HSE06's energy and levels on r²SCAN+rVV10's orbitals, without self-consistency. The crystals' ionisation energies in HSE06, one-shot or self-consistent, against 9 from photoemission on oxides and GaN: 7% off on average (our mark is 10%), and 3 are too large in size; the changes between them are 71% off (mark 50%), and 24 of 27 go the right way. This missed our marks. A search with twice the effort, from another seed, found a lower form, by over 0.02 J/m², in 3 of 34 films with an ending or moved ions that keep their phase. The largest gain was 0.09 J/m², or 8% of their mean surface energy. The records give the forms so found, but a film with no such start may have missed as much. One-shot gaps are wider than self-consistent ones by 10% in TiO2, 32% in CeO2, and within 5% of them in our other compounds that had both."}], "members": [{"member": "bare", "note": "A film that we count as having left this phase is 0.70 J/m² lower in r²SCAN+rVV10. Any faces with which it leaves its phase are passed over, so its faces needn't be those that it has at other thicknesses.", "r²SCAN+rVV10": 4.1, "one-shot HSE06": 5.34, "HSE06": 5.22}, {"member": "2 × (H2O taken up) on each face", "note": "A film that we count as having left this phase is 0.22 J/m² lower in r²SCAN+rVV10. Any faces with which it leaves its phase are passed over, so its faces needn't be those that it has at other thicknesses. The bare film that its change counts from is only metastable, 0.70 J/m² over one that has left the phase, in r²SCAN+rVV10.", "r²SCAN+rVV10": 5.18, "one-shot HSE06": 6.06, "HSE06": 5.93}, {"member": "2 × (O replaced by 2 F) on each face", "note": "A film that we count as having left this phase is 0.37 J/m² lower in r²SCAN+rVV10. Any faces with which it leaves its phase are passed over, so its faces needn't be those that it has at other thicknesses. The bare film that its change counts from is only metastable, 0.70 J/m² over one that has left the phase, in r²SCAN+rVV10.", "r²SCAN+rVV10": 5.05, "one-shot HSE06": 6.3, "HSE06": 6.19}], "agreement": {"margin": 0.05, "all methods": {"on_each_member's_sign": {"agree": 3, "disagree": 0}, "on_each_pair's_order": {"agree": 2, "disagree": 1}}, "one-shot HSE06 against r²SCAN+rVV10": {"on_each_member's_sign": {"agree": 3, "disagree": 0}, "on_each_pair's_order": {"agree": 2, "disagree": 1}, "mean_difference": 1.12, "mean_absolute_difference_as_percent_of_the_mean_size": 23.5, "mean_absolute_difference_in_changes_between_members_as_percent_of_their_mean_size": 34.3}, "HSE06 against r²SCAN+rVV10": {"on_each_member's_sign": {"agree": 3, "disagree": 0}, "on_each_pair's_order": {"agree": 2, "disagree": 1}, "mean_difference": 1.0, "mean_absolute_difference_as_percent_of_the_mean_size": 21.0, "mean_absolute_difference_in_changes_between_members_as_percent_of_their_mean_size": 36.1}}}, {"quantity": "the crystal's ionisation energy through the film's faces, as their mean, in eV", "methods_and_checks": [{"for": ["bare"], "about": "Single points, in VASP unless another code is named, on r²SCAN+rVV10 structures that the learned potential PET-MAD searched, at 0 K with static nuclei. One-shot HSE06 is HSE06's energy and levels on r²SCAN+rVV10's orbitals, without self-consistency. The crystals' ionisation energies in HSE06, one-shot or self-consistent, against 9 from photoemission on oxides and GaN: 7% off on average (our mark is 10%), and 3 are too large in size; the changes between them are 71% off (mark 50%), and 24 of 27 go the right way. This missed our marks. A search with twice the effort, from another seed, found a lower form, by over 0.02 J/m², in 0 of 40 bare films that keep their phase. The largest gain was 0.00 J/m², or 0% of their mean surface energy. The records give the forms so found, but a film with no such start may have missed as much. One-shot gaps are wider than self-consistent ones by 10% in TiO2, 32% in CeO2, and within 5% of them in our other compounds that had both."}, {"for": ["2 × (H2O taken up) on each face"], "about": "Single points, in VASP unless another code is named, on r²SCAN+rVV10 structures that the learned potential PET-MAD searched, at 0 K with static nuclei. One-shot HSE06 is HSE06's energy and levels on r²SCAN+rVV10's orbitals, without self-consistency. The crystals' ionisation energies in HSE06, one-shot or self-consistent, against 9 from photoemission on oxides and GaN: 7% off on average (our mark is 10%), and 3 are too large in size; the changes between them are 71% off (mark 50%), and 24 of 27 go the right way. This missed our marks. A search with twice the effort, from another seed, found a lower form, by over 0.02 J/m², in 3 of 34 films with an ending or moved ions that keep their phase. The largest gain was 0.09 J/m², or 8% of their mean surface energy. The records give the forms so found, but a film with no such start may have missed as much. With hydrogen on the faces, the levels depend on which of several nearly tied arrangements is lowest. In 33 of our first 94 watered films with several forms, those within 0.1 eV of each other differed by over 0.5 eV in the vacuum's step, and by up to 1.9 eV, or 30% of an ionisation energy. One-shot gaps are wider than self-consistent ones by 10% in TiO2, 32% in CeO2, and within 5% of them in our other compounds that had both."}, {"for": ["2 × (O replaced by 2 F) on each face"], "about": "Single points, in VASP unless another code is named, on r²SCAN+rVV10 structures that the learned potential PET-MAD searched, at 0 K with static nuclei. One-shot HSE06 is HSE06's energy and levels on r²SCAN+rVV10's orbitals, without self-consistency. The crystals' ionisation energies in HSE06, one-shot or self-consistent, against 9 from photoemission on oxides and GaN: 7% off on average (our mark is 10%), and 3 are too large in size; the changes between them are 71% off (mark 50%), and 24 of 27 go the right way. This missed our marks. A search with twice the effort, from another seed, found a lower form, by over 0.02 J/m², in 3 of 34 films with an ending or moved ions that keep their phase. The largest gain was 0.09 J/m², or 8% of their mean surface energy. The records give the forms so found, but a film with no such start may have missed as much. One-shot gaps are wider than self-consistent ones by 10% in TiO2, 32% in CeO2, and within 5% of them in our other compounds that had both."}], "members": [{"member": "bare", "note": "A film that we count as having left this phase is 0.70 J/m² lower in r²SCAN+rVV10. Any faces with which it leaves its phase are passed over, so its faces needn't be those that it has at other thicknesses.", "r²SCAN+rVV10": 8.16, "one-shot HSE06": 8.88, "HSE06": 8.9}, {"member": "2 × (H2O taken up) on each face", "note": "A film that we count as having left this phase is 0.22 J/m² lower in r²SCAN+rVV10. Any faces with which it leaves its phase are passed over, so its faces needn't be those that it has at other thicknesses. The bare film that its change counts from is only metastable, 0.70 J/m² over one that has left the phase, in r²SCAN+rVV10.", "r²SCAN+rVV10": 5.95, "one-shot HSE06": 6.66, "HSE06": 6.65}, {"member": "2 × (O replaced by 2 F) on each face", "note": "A film that we count as having left this phase is 0.37 J/m² lower in r²SCAN+rVV10. Any faces with which it leaves its phase are passed over, so its faces needn't be those that it has at other thicknesses. The bare film that its change counts from is only metastable, 0.70 J/m² over one that has left the phase, in r²SCAN+rVV10.", "r²SCAN+rVV10": 8.22, "one-shot HSE06": 8.93, "HSE06": 9.01}], "agreement": {"margin": 0.05, "all methods": {"on_each_member's_sign": {"agree": 3, "disagree": 0}, "on_each_pair's_order": {"agree": 2, "disagree": 0, "too_close_to_tell": 1}}, "one-shot HSE06 against r²SCAN+rVV10": {"on_each_member's_sign": {"agree": 3, "disagree": 0}, "on_each_pair's_order": {"agree": 2, "disagree": 0, "too_close_to_tell": 1}, "mean_difference": 0.713, "mean_absolute_difference_as_percent_of_the_mean_size": 9.6, "mean_absolute_difference_in_changes_between_members_as_percent_of_their_mean_size": 0.4}, "HSE06 against r²SCAN+rVV10": {"on_each_member's_sign": {"agree": 3, "disagree": 0}, "on_each_pair's_order": {"agree": 3, "disagree": 0}, "mean_difference": 0.743, "mean_absolute_difference_as_percent_of_the_mean_size": 10.0, "mean_absolute_difference_in_changes_between_members_as_percent_of_their_mean_size": 4.0}}}, {"quantity": "the mean surface stress, in N/m", "methods_and_checks": [{"for": ["bare"], "about": "Single points, in VASP unless another code is named, on r²SCAN+rVV10 structures that the learned potential PET-MAD searched, at 0 K with static nuclei. One-shot HSE06 is HSE06's energy and levels on r²SCAN+rVV10's orbitals, without self-consistency. It hasn't been checked against measurements. A search with twice the effort, from another seed, found a lower form, by over 0.02 J/m², in 0 of 40 bare films that keep their phase. The largest gain was 0.00 J/m², or 0% of their mean surface energy. The records give the forms so found, but a film with no such start may have missed as much."}, {"for": ["2 × (H2O taken up) on each face", "2 × (O replaced by 2 F) on each face"], "about": "Single points, in VASP unless another code is named, on r²SCAN+rVV10 structures that the learned potential PET-MAD searched, at 0 K with static nuclei. One-shot HSE06 is HSE06's energy and levels on r²SCAN+rVV10's orbitals, without self-consistency. It hasn't been checked against measurements. A search with twice the effort, from another seed, found a lower form, by over 0.02 J/m², in 3 of 34 films with an ending or moved ions that keep their phase. The largest gain was 0.09 J/m², or 8% of their mean surface energy. The records give the forms so found, but a film with no such start may have missed as much."}], "members": [{"member": "bare", "note": "A film that we count as having left this phase is 0.70 J/m² lower in r²SCAN+rVV10. Any faces with which it leaves its phase are passed over, so its faces needn't be those that it has at other thicknesses.", "r²SCAN+rVV10": 4.91}, {"member": "2 × (H2O taken up) on each face", "note": "A film that we count as having left this phase is 0.22 J/m² lower in r²SCAN+rVV10. Any faces with which it leaves its phase are passed over, so its faces needn't be those that it has at other thicknesses. The bare film that its change counts from is only metastable, 0.70 J/m² over one that has left the phase, in r²SCAN+rVV10.", "r²SCAN+rVV10": -0.34}, {"member": "2 × (O replaced by 2 F) on each face", "note": "A film that we count as having left this phase is 0.37 J/m² lower in r²SCAN+rVV10. Any faces with which it leaves its phase are passed over, so its faces needn't be those that it has at other thicknesses. The bare film that its change counts from is only metastable, 0.70 J/m² over one that has left the phase, in r²SCAN+rVV10.", "r²SCAN+rVV10": -0.84}]}]}